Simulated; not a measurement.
{"formula": "Zr2Te", "space_group": "C2/m", "property": "relaxed structure and formation energy", "method": {"name": "r²SCAN+rVV10", "program": "dft", "known_error": "On compounds with a large volume per atom in our tests, it missed measured formation enthalpies by 0.06 eV per atom and volumes by 1.7% on average. Its competing phases and elements may have used any of our builds. Put on one zero, their energies agreed within 0.13 meV per atom in nine of ten, but about one magnetic run in fifty ended in another state."}, "notes": ["A learned potential took the relaxation's first steps, and DFT finished it. No distortion of lower symmetry was looked for, except any that an order of spins or orbitals brings, so the crystal may be unstable against one.", "The values with spin–orbit coupling rest on a further run, with no atom moved. All the others leave it out.", "The hull is built from a list of measured and predicted phases of these elements, in the same method. Most of those were relaxed by a learned potential and then loosely by DFT, which in a few left the potential's cell as it was.", "In our tests the cohesive energies of 22 transition metals missed by 0.4 eV per atom on average, and a compound carries its elements' errors in proportion.", "The states at the Fermi level are averaged over about 0.1 eV.", "A label such as Zr1 counts that element's sites, in the structure's order.", "The formation energy is relative to ω-Zr (lower in r²SCAN+rVV10 than its usual form) and trigonal Te."], "caution": "Some of these results are doubtful; see the notes after them.", "values": {"formation_energy_eV_per_atom": -0.725, "energy_above_hull_meV_per_atom": 48, "cohesive_energy_eV_per_atom": 5.55, "band_gap_eV": 0.0, "states_at_fermi_level_per_eV_per_atom": 0.56, "unenhanced_sommerfeld_coefficient_mJ_per_K2_per_mol_of_atoms": 1.32, "density_g_per_cm3": 6.91, "volume_Å3_per_atom": 24.84, "magnetic_order": "none", "formation_energy_with_spin_orbit_eV_per_atom": -0.72, "band_gap_with_spin_orbit_eV": 0.0, "states_at_fermi_level_with_spin_orbit_per_eV_per_atom": 0.56, "dimensions_of_bonding": 3, "is_polar": false, "nearest_neighbours_Å": {"Zr–Te": 2.91, "Zr–Zr": 3.05}, "neighbours": {"Zr1": "2 Te at 2.95 Å and 9 Zr at 3.07 to 3.53 Å", "Zr2": "5 Te (1 at 2.91, 2 at 2.92 and 2 at 2.94 Å) and 8 Zr at 3.28 to 3.83 Å", "Zr3": "10 Zr at 3.05 to 3.52 Å and 2 Te at 3.08 and 3.18 Å", "Zr4": "3 Te (2 at 2.96 and 1 at 3.13 Å) and 10 Zr at 3.07 to 3.83 Å", "Te1": "6 Zr at 2.91 to 3.08 Å", "Te2": "6 Zr at 2.94 to 3.18 Å"}, "lowest_mixture_of_other_formulas": [{"formula": "Zr3Te", "space_group": "I-4", "share_of_atoms": 0.571, "formation_energy_eV_per_atom": -0.601, "structure_is_from": "the Materials Project"}, {"formula": "Zr5Te4", "space_group": "I4/m", "share_of_atoms": 0.429, "formation_energy_eV_per_atom": -0.98, "structure_is_from": "the Materials Project"}], "energy_above_that_mixture_meV_per_atom": 38}, "structure": {"cell": {"a": 15.36, "b": 3.83, "c": 10.133, "beta": 90.16}, "sites": [["Zr", "4i", 0.0798, 0, 0.4092], ["Zr", "4i", 0.2122, 0, 0.1245], ["Zr", "4i", 0.2652, 0, 0.6146], ["Zr", "4i", 0.4021, 0, 0.3555], ["Te", "4i", 0.1444, 0, 0.8564], ["Te", "4i", 0.4268, 0, 0.8114]], "relaxed_in": "r²SCAN+rVV10", "before_relaxation": {"source": "a calculated one from the Alexandria database", "space_group": "C2/m", "cell": {"a": 15.46, "b": 3.789, "c": 10.276, "beta": 90.1}, "sites": [["Zr", "4i", 0.0841, 0, 0.4169], ["Zr", "4i", 0.216, 0, 0.1266], ["Zr", "4i", 0.2578, 0, 0.6192], ["Zr", "4i", 0.4056, 0, 0.3455], ["Te", "4i", 0.1385, 0, 0.865], ["Te", "4i", 0.4223, 0, 0.8045]]}}, "notes_on_the_results": {"notes": ["Through its 2 to 5 Te, each Zr shares edges with 1 to 8 Zr, and corners with 6 to 13 Zr (Zr–Te–Zr 60 to 140°).", "The crystal lies 48 meV per atom above another structure of this formula, one built by analogy with a form of Zr₂Se, in space group Pnnm. That structure has a formation energy of −0.773 eV per atom and 22.8 Å³ per atom, and is listed with 36 atoms in its primitive cell. On its own mesh of k-points, that structure's gap is zero in r²SCAN+rVV10.", "Another structure of this formula, one from the Materials Project in space group Pnma, lies 46 meV per atom below the crystal.", "No lower state came from starting with parallel or opposed spins. The first, coarse run had moments, which died in the relaxation."]}, "run_times": {"relaxation_and_ground_state": ["The learned potential PET-MAD, first guess at the structure, which DFT may not use (12 atoms): 15 s on 4 vCPUs (AMD EPYC).", "r²SCAN+rVV10 single point (12 atoms, 40 k-points, spin-polarised): 37 s on 4 vCPUs (AMD EPYC).", "r²SCAN+rVV10 single point, 12 runs: from 9 s (12 atoms, 108 k-points, light settings) to 78 s (24 atoms, 72 k-points, spin-polarised, light settings) on 16 vCPUs (AMD EPYC), summing to 4.2 min.", "r²SCAN+rVV10 relaxation, 2 runs (12 atoms, 120 k-points, spin-polarised, 11 steps): 36 to 77 s each on 16 vCPUs (AMD EPYC).", "r²SCAN+rVV10 single point with band energies (12 atoms, 144 k-points, bands at 232 k-points): 25 s on 16 vCPUs (AMD EPYC).", "r²SCAN+rVV10 single point with density of states (12 atoms, 81 k-points, 648-point k-mesh for the density of states): 14 s on 16 vCPUs (AMD EPYC).", "r²SCAN+rVV10+SOC single point with density of states (12 atoms, 81 k-points, 648-point k-mesh for the density of states): 53 s on 16 vCPUs (AMD EPYC).", "Together these used 2.1 vCPU-hours."]}}